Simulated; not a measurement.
{"formula": "C22H28Cd3N2O14P2", "space_group": "P-1", "property": "refractive index and optical absorption", "method": {"name": "r²SCAN+rVV10 by independent particles, moved to HSE06's gap, without excitons, local fields, phonons or spin–orbit coupling", "program": "dft", "known_error": "In our tests on 54 crystals with direct gaps over 1.2 eV, it missed the refractive index measured below the gap by 3% on average, while Abbe numbers were about a quarter too high, and absorption near the edge was often only half the measured."}, "notes": ["Local fields, which are strong in a molecule or a molecular ion, would lower the index most along its bonds, and can halve the birefringence, though they hardly changed a carbonate's.", "Coordinates of k are in the reciprocal axes of the conventional cell.", "The remaining notes are on the crystal's structure and ground state.", "The gap in r²SCAN+rVV10 is typically 20 to 30% too narrow, by our tests."], "values": {"refractive_index_at_long_wavelengths": 1.71, "electronic_permittivity": 2.94, "refractive_index_at_589_nm": 1.74, "refractive_index_at_589_nm_by_polarisation": {"at 27° from b": 1.67, "at 34° from c": 1.74, "at 31° from a": 1.81}, "birefringence_at_long_wavelengths": 0.12, "birefringence_at_589_nm": 0.138, "abbe_number": 39, "onset_of_direct_absorption_at_1_per_μm_eV": 4.79, "onset_above_band_gap_eV": 0.0, "onset_of_direct_absorption_at_10_per_μm_eV": 4.83, "direct_absorption_at_589_nm_per_μm": 0, "efficiency_of_an_ideal_solar_cell_0.5_μm_thick_by_direct_absorption_percent": 0.0}, "structure": {"cell": {"a": 7.693, "b": 9.166, "c": 9.537, "alpha": 104.72, "beta": 92.96, "gamma": 102.59}, "sites": [["N", "2i", 0.4189, 0.6051, 0.2276], ["H", "2i", 0.0102, 0.376, 0.8441], ["H", "2i", 0.0368, 0.573, 0.3966], ["H", "2i", 0.0933, 0.4731, 0.0761], ["H", "2i", 0.0621, 0.8839, 0.6985], ["H", "2i", 0.201, 0.3798, 0.4293], ["H", "2i", 0.2945, 0.9385, 0.5367], ["H", "2i", 0.2184, 0.3236, 0.2397], ["H", "2i", 0.2815, 0.7768, 0.3025], ["H", "2i", 0.2957, 0.7308, 0.1122], ["H", "2i", 0.3039, 0.3621, 0.7413], ["H", "2i", 0.3839, 0.1971, 0.6581], ["H", "2i", 0.3987, 0.6405, 0.4519], ["H", "2i", 0.4133, 0.5074, 0.1384], ["H", "2i", 0.5047, 0.4904, 0.3709], ["Cd", "1a", 0, 0, 0], ["Cd", "2i", 0.4463, 0.8332, 0.8379], ["C", "2i", 0.0352, 0.9345, 0.6114], ["C", "2i", 0.0564, 0.4874, 0.299], ["C", "2i", 0.0937, 0.5646, 0.1753], ["C", "2i", 0.1171, 0.6376, 0.7499], ["C", "2i", 0.1303, 0.0306, 0.4082], ["C", "2i", 0.165, 0.9644, 0.5202], ["C", "2i", 0.2152, 0.4216, 0.3319], ["C", "2i", 0.272, 0.682, 0.2042], ["C", "2i", 0.2733, 0.0712, 0.3155], ["C", "2i", 0.392, 0.5418, 0.3574], ["C", "2i", 0.3984, 0.2926, 0.7566], ["P", "2i", 0.3502, 0.2172, 0.9145], ["O", "2i", 0.1253, 0.7565, 0.8557], ["O", "2i", 0.1472, 0.1772, 0.9077], ["O", "2i", 0.233, 0.0656, 0.1827], ["O", "2i", 0.2532, 0.6166, 0.6859], ["O", "2i", 0.4336, 0.1152, 0.3727], ["O", "2i", 0.4336, 0.0785, 0.9039], ["O", "2i", 0.4499, 0.343, 0.0502]], "relaxed_in": "r²SCAN+rVV10", "starting_structure": "a measured one from the Crystallography Open Database"}, "ground_state": {"method": "r²SCAN+rVV10", "program": "dft", "energy_above_hull_meV_per_atom": 142, "magnetic_order": "none"}, "notes_on_the_results": {"notes": ["Every transition is moved up by 1.04 eV, which makes the least direct gap 4.79 eV, as in HSE06. That is also its band gap.", "The transition across r²SCAN+rVV10's least direct gap, at the zone-boundary point k = (0, 0.5, 0), is weak: its Kane energy 2|p|²/m is 0.16 eV, as a mean over polarisations. The first transition at that point whose mean Kane energy is 1 eV or more lies 2.32 eV higher. But absorption is strong just above that gap, so the transition across the least direct gap doesn't describe the edge.", "Some polarisation reaches 1 per μm at 4.79 eV, and at 5.79 eV all of them do, a spread of 1.00 eV. The first polarisation lies at 24° from a and the last at 19° from b, 87° apart.", "Up to 12 eV, the mean ε₂, smoothed by 0.1 eV, has peaks of 1.3 at 5.0 eV, 1.1 at 6.3 eV and 2.3 at 7.7 eV.", "The onsets share the error of HSE06's gap. In our tests on crystals other than halides to which it gave 4 to 6 eV, HSE06 missed 14 measured band gaps by 0.4 eV on average, nearly always too narrow, and 28 edges of absorption by as much, either way."]}, "run_times": {"this_property": ["HSE06 single point with band energies (71 atoms, 12 k-points, bands at 7 k-points): 66 s on 32 vCPUs (Intel Xeon).", "r²SCAN+rVV10 single point with independent-particle optics (71 atoms, 36 k-points, 301 bands, k·p interpolation between the k-points): 56 s on 16 vCPUs (AMD EPYC).", "r²SCAN+rVV10 single point with independent-particle optics (71 atoms, 36 k-points, 1 k-point for the optics, 103 empty bands): 51 s on 16 vCPUs (Intel Xeon).", "Together these used 64 vCPU-minutes."]}}